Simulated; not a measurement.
{"property": "adsorption energy", "adsorbate": "HfI4", "adsorbate_name": "hafnium tetraiodide", "adsorbate_formula": "HfI4", "surface": "Ru(0001), with a quarter layer of O in hcp hollows (2×2)", "series": ["Adsorption of compounds of Hf on Ru(0001), with a quarter layer of O in hcp hollows (2×2), changing the ligands", "Adsorption of the compounds MI4 on Ru(0001), with a quarter layer of O in hcp hollows (2×2), changing the central atom M", "Adsorption of HfI4 on metals with adsorbed O, changing the metal, with its usual cover of O", "Adsorption of HfI4 on the metals, nitrides and oxides that meet in selective deposition, changing the surface", "Adsorption of HfI4 on Ru(0001), changing how the surface is ended"], "definition": "The energy of the slab with one adsorbate, less those of the relaxed clean slab and the free adsorbate, so that a negative one means binding. It has no zero-point, thermal or spin–orbit term.", "method": "Plane-wave PAW DFT, with a dipole correction and Gaussian smearing of 0.2 eV, extrapolated to none. r²SCAN+rVV10 relaxed the slabs at a cutoff of 570 eV with a shifted 2×2 mesh, and their energies are single points with a shifted 3×3 mesh. rev-vdW-DF2 and vdW-DF2 each relaxed the lowest structure and its references again, with no search of its own (so a looser form may be lower in it) and with the slab scaled to its own lattice, at 510 eV (570 for vdW-DF2). The free adsorbate is in a box, at Γ with 0.01 eV of smearing. The DFT code's cutoffs are the middle of a smooth edge, and its single points have its search for lower electronic states. The slab's runs have no spin.", "slab": "The slab was cut from the bulk crystal, with 4 atomic layers. The lowest 2 are held at the bulk's places. Its cell has 64 Ru and 4 O, and one adsorbate on one side, which is 0.99 per nm².", "search": "The learned potential PET-MAD with D3 and another learned potential proposed poses from 208 starts and 48 further moves. DFT took a few steps in 10 trials, and went on to relax 4. The search was for the whole molecule, and didn't look for its reactions, whose products may lie much lower. Starts were put in contact, so a barrier may lie between the gas and a structure here.", "known_errors": "This sort of face wasn't checked against measurements. On others r²SCAN+rVV10 mostly bound small adsorbates too strongly, with mean errors of 23% for atoms, radicals and CO on bare metals, 31% for other molecules there and 41% on bare conducting compounds. Against the RPA on its own structures, on Cu, Ru, Mo and TiN, r²SCAN+rVV10 bound molecules more strongly by 0.42 eV on average (44%, in 38 cases), and atoms and radicals by 0.45 eV (12%, in 17). rev-vdW-DF2 did so by 21% and 13%. In 70 random cases, two searches that were at least as thorough as this one differed by over 0.05 eV in five (by up to 1.2 eV, or about 50%), and in a sixth only one of them found a minimum with the molecule whole. So a lower structure is missed in a few per cent or more. In 25 cases, 1.3 to 2 times the area moved the energy by 0.02 eV on average (1%), and 0.19 at most. On ten metallic faces two more held layers moved CO's and O's energies by 0.06 eV on average (2%), and by 0.13 at most.", "doubts": ["Some of these results are doubtful; see the notes after them."], "adsorption_energy_eV": {"r²SCAN+rVV10": -4.64, "rev-vdW-DF2": -4.2, "vdW-DF2": -2.42}, "agreement": "The 3 functionals agree on the sign. They span 2.22 eV, or 48% of r²SCAN+rVV10's value.", "in_r²SCAN+rVV10": {"geometry": {"about": "A bond here is a distance within 0.4 Å of the sum of two covalent radii, or 0.3 Å with H.", "binding": "Its Hf is bonded to 1 O and 2 Ru of the surface; 1 of its I is bonded to 1 Ru of the surface; 2 of its I are each bonded to 3 Ru of the surface. Within the slab 2 Ru–O bonds opened and 1 Ru–O bond formed.", "bonds_to_the_surface": {"adsorbate Hf (which had bonds to 4 I) to surface O (which had bonds to 3 Ru)": {"ang": [1.92], "bond_index_ICOBI": [1.09]}, "adsorbate Hf (which had bonds to 4 I) to surface Ru (which had 1 O among its neighbours)": {"ang": [3.07, 3.08], "bond_index_ICOBI": [0.22, 0.26]}, "adsorbate I (which had bonds to 1 Hf) to surface Ru": {"ang": [2.75, 2.78], "bond_index_ICOBI": [0.36, 0.29]}, "adsorbate I (which had bonds to 1 Hf) to surface Ru (which had 1 O among its neighbours)": {"ang": [2.76, 2.76, 2.81, 2.83, 2.95], "bond_index_ICOBI": [0.26, 0.27, 0.24, 0.23, 0.14]}}, "height_of_its_lowest_I_over_the_outermost_O_ang": 1.05, "its_most_changed_bonds_free_and_adsorbed_ang": {"Hf–I": [[2.661, 3.15], [2.661, 2.979], [2.661, 2.848], [2.661, 2.745]]}, "largest_move_in_the_slab_but_for_H_ang": {"O": 2.21}, "shortest_distance_to_its_periodic_images_ang": 6.3}, "parts_of_the_energy_eV": {"straining_the_slab": 1.81, "straining_the_adsorbate": 3.06, "between_its_periodic_images_without_the_slab": -0.03, "joining_the_two_in_those_shapes": -9.48}, "rVV10's_term_within_the_whole_eV": -1.24, "bader_charges_e": {"net_on_the_adsorbate's_atoms": 0.61, "at_its_closest_bonds_before_and_after": {"surface O (which had bonds to 3 Ru)": [-0.93, -1.09], "adsorbate Hf (which had bonds to 4 I)": [2.0, 2.06], "surface Ru": [-0.01, 0.03], "adsorbate I (which had bonds to 1 Hf)": [-0.5, -0.38]}}, "dipole_of_the_free_adsorbate_debye": 0.01, "work_function_clean_and_covered_eV": [5.29, 5.08], "d_band_centre_of_the_clean_site_from_the_fermi_level_eV": {"Ru": -1.81}, "vibrations": {"about": "Harmonic and unscaled. The slab is fixed but for atoms bonded to the adsorbate (unless 6.5 or more times as heavy as their partner), so some modes are partly the slab's. The zero-point change is with all of it fixed. The adsorbed list has only modes with over 12% of their kinetic energy on the adsorbate, so it may lack the Hf–O, Hf–Ru and I–Ru stretching against the surface, in which mostly the slab's lighter atom moves. Modes against the surface are rough, and those under 100 cm⁻¹ aren't listed.", "free_per_cm": [218, 217, 217, 166], "adsorbed_per_cm": [182, 178, 143, 118, 108, 100], "change_of_zero_point_energy_on_adsorption_eV": 0.02}, "other_relaxed_structures": [{"binding": "Its Hf is bonded to 1 O and 3 Ru of the surface; 1 of its I is bonded to 2 Ru of the surface; 1 of its I is bonded to 1 Ru of the surface; 1 of its I is bonded to 3 Ru of the surface. Within the slab 1 Ru–O bond opened and 1 Ru–O bond formed.", "closest_bonds": ["adsorbate Hf (which had bonds to 4 I) to surface Ru (which had 1 O among its neighbours), 2.71 Å", "adsorbate Hf (which had bonds to 4 I) to surface O (which had bonds to 3 Ru), 1.96 Å"], "energy_from_the_same_zero_eV": -4.51}], "structure": {"about": "In Å, from the slab's nearest atom, with z along the outward normal.", "cell_ang": [[10.788, 0.0, 0.0], [-5.394, 9.343, 0.0], [0.0, 0.0, 28.0]], "adsorbate": ["Hf 0.53 1.68 0.75", "I 2.29 4.09 0.69", "I -1.79 3.30 1.03", "I 3.42 0.41 0.64", "I 0.71 1.20 3.45"], "nearest_atoms_of_the_slab": ["O 0.00 0.00 0.00", "Ru -1.82 3.50 -1.71", "Ru 2.25 1.17 -1.74", "Ru 3.54 -1.11 -1.65", "Ru -0.53 1.12 -1.75", "Ru 3.52 3.54 -1.74", "Ru 0.87 3.56 -1.67", "Ru 4.86 1.17 -1.67", "Ru 2.12 5.85 -1.66", "O 3.60 6.69 -0.57", "O -4.50 2.00 -0.54", "O 3.55 -2.79 -0.53", "Ru 0.80 -1.08 -1.73", "Ru -3.13 1.13 -1.70", "Ru -4.54 3.62 -1.67"]}}, "as_the_other_functionals_relaxed_it": {"rev-vdW-DF2": {"lattice_longer_by_percent": 0.5, "bond_from_its_Hf_to_O_ang": 1.93}, "vdW-DF2": {"lattice_longer_by_percent": 3.6, "binding": "Its Hf is bonded to 1 O and 2 Ru of the surface; 1 of its I is bonded to 1 Ru of the surface; 1 of its I is bonded to 3 Ru of the surface; 1 of its I is bonded to 2 Ru of the surface. Within the slab 2 Ru–O bonds opened and 1 Ru–O bond formed.", "bond_from_its_Hf_to_O_ang": 1.93}}, "orbital_levels_from_the_vacuum_eV": {"about": "An empty level within 1.2 eV of the vacuum is left out.", "r²SCAN+rVV10": {"free_adsorbate": {"highest_filled": -7.1, "lowest_empty": -3.16}}}, "notes_on_the_results": {"doubts": ["It counts as whole, but has 1 Hf–I bond stretched by over 18%, and so has gone part of the way to a reaction."]}, "runs_below": "They are those on the slab with its adsorbate, and any that ran out of memory. The references' had like inputs, and are left out with their warnings. The first steps were stopped after six on purpose, which the DFT code can call a failure.", "run_times": ["relaxations with a learned potential, and not DFT (73 atoms): 33 s on one shared H100.", "search for poses with the learned potential PET-MAD-S 1.6.0 and D3 (73 atoms): 553 s on 16 vCPUs (Intel Xeon).", "r²SCAN+rVV10 first steps from several poses in the DFT code, 3 runs (73 atoms): 352 to 548 s each on 8 vCPUs (AMD EPYC).", "r²SCAN+rVV10 relaxation (73 atoms): 205 s on 8 vCPUs (AMD EPYC).", "r²SCAN+rVV10 forces at displaced structures, for vibrations, in the DFT code (73 atoms): 5,317 s on 8 vCPUs (AMD EPYC).", "run in the DFT code that needed more memory: 487 s on 8 vCPUs (AMD EPYC).", "r²SCAN+rVV10 single point (73 atoms): 337 s on 16 vCPUs (AMD EPYC).", "r²SCAN+rVV10 single point (73 atoms): 441 s on 8 vCPUs (AMD EPYC).", "rev-vdW-DF2 relaxation (73 atoms): 181 s on 8 vCPUs (AMD EPYC).", "rev-vdW-DF2 single point (73 atoms): 136 s on 8 vCPUs (AMD EPYC).", "vdW-DF2 relaxation (73 atoms): 220 s on 8 vCPUs (AMD EPYC).", "vdW-DF2 single point (73 atoms): 167 s on 8 vCPUs (AMD EPYC)."]}